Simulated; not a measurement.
{"formula": "Nb3Mn2Fe", "space_group": "P4/mmm", "property": "electric field gradients and quadrupole couplings", "method": {"name": "r²SCAN", "program": "dft", "known_error": "In our tests on 74 crystals, none a known magnet or with a U, 83 quadrupole couplings lay typically 10% from the measured ones, but small ones can be far off, and in four salts with nearly degenerate d orbitals Fe's Mössbauer splittings were mostly 1.6 to 3 times too large."}, "notes": ["The gradients are for atoms at rest. Vzz is the tensor's principal value of largest size. A coupling is the size of eQVzz/h, for the isotope's tabulated quadrupole moment Q (Stone, IAEA, INDC(NDS)-0833, 2021). A site's number counts its element's sites in the structure's order.", "The gradients are those of the magnetic state, whose order, uneven filling of the orbitals or slight distortion can give a site a gradient or an asymmetry that the structure's symmetry forbids. Where it makes a site's atoms differ, the largest is given. An NQR line leaves out the hyperfine field of that order, which would split it.", "The remaining notes are on the crystal's structure and ground state.", "r²SCAN puts the magnetic metals Cr, Fe and Co too low in energy beside many of their compounds, so one that has been made can seem unstable, most of all where that element is among its competing phases.", "r²SCAN can give a metal moments that are too large, or that the real one lacks, and can choose the wrong order."], "caution": "Some of these results are doubtful; see the notes after them.", "structure": {"cell": {"a": 3.055, "c": 9.197}, "sites": [["Nb", "1a", 0, 0, 0], ["Nb", "2g", 0, 0, 0.3314], ["Mn", "2h", 0.5, 0.5, 0.1657], ["Fe", "1d", 0.5, 0.5, 0.5]], "relaxed_in": "r²SCAN", "starting_structure": "a calculated one from the Alexandria database"}, "values": {"sites": {"Nb1": {"Vzz_1e21_V_per_m2": -0.25, "asymmetry": 0.0, "Vzz_axis": "along c", "isotope": "93Nb", "quadrupole_coupling_size_MHz": 1.94, "highest_NQR_line_MHz": 0.324}, "Nb2": {"Vzz_1e21_V_per_m2": 0.57, "asymmetry": 0.0, "Vzz_axis": "along c", "isotope": "93Nb", "quadrupole_coupling_size_MHz": 4.4, "highest_NQR_line_MHz": 0.734}, "Mn": {"Vzz_1e21_V_per_m2": -0.37, "asymmetry": 0.0, "isotope": "55Mn", "quadrupole_coupling_size_MHz": 2.96, "highest_NQR_line_MHz": 0.888}, "Fe": {"Vzz_1e21_V_per_m2": -0.98, "asymmetry": 0.0}}}, "ground_state": {"method": "r²SCAN", "program": "dft", "energy_above_hull_meV_per_atom": 81, "magnetic_order": "ferromagnetic"}, "notes_on_the_results": {"notes": ["By Löwdin's projections, Nb1's d orbitals hold 4.36 electrons, and dxy + dx²−y² − (dxz + dyz)/2 − dz² is +0.01, with z along the axis of Vzz; Nb2's d orbitals hold 4.40 electrons, and dxy + dx²−y² − (dxz + dyz)/2 − dz² is −0.01, with z along the axis of Vzz. These counts move charge from anions to cations, so they compare only between sites with like neighbours, and to about 0.03 electron. A positive imbalance makes Vzz more positive, but uneven p orbitals, which aren't counted, often outweigh it.", "At Mn and Fe, a coarser mesh of k-points may change the gradient by up to a quarter, or by 0.04 × 10²¹ V/m² where it is small."]}, "run_times": {"this_property": ["r²SCAN single point with electric field gradients, 2 runs (6 atoms, spin-polarised): 36 s (2,250 k-points) and 48 s (4,332 k-points) on 16 vCPUs (AMD EPYC).", "r²SCAN single point (6 atoms, 1,024 k-points, spin-polarised): 56 s on 4 vCPUs (AMD EPYC).", "Together these used 26 vCPU-minutes."]}}